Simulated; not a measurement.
{"series": "Crystals of M(C8H11N2)2(Me) (C8H11N2 is CC(C)N=Cc1ccc[n-]1; Me is [CH3-])", "what_changes": "the metal M, or the crystal's form", "about": "These values are gathered from the members' own records, and the series may have further members that aren't given here. A pair of members is compared in the methods that have both. The methods disagree on it if two put it in opposite orders, each by more than any stated margin, and it's otherwise too close to tell if one is within that margin. Signs are counted likewise. A percentage is null where the mean size is within the margin. Agreement between methods doesn't show that they're right.", "quantities": [{"quantity": "the static energy of sublimation, in kJ/mol", "methods_and_checks": ["Plane-wave PAW DFT in VASP 6.6.1, at 520 eV, without spin–orbit coupling. rev-vdW-DF2 relaxed the crystal, with its cell and in its starting symmetry unless a mode at Γ proved clearly unstable, and the free molecule. r²SCAN-D4, r²SCAN+rVV10 and, in all but the dearest crystals, PBE0-D4 are single points on those structures. The compound is taken to stay this crystal and to evaporate whole: melting, other crystal forms, the loss of a ligand and decomposition weren't calculated, so a value doesn't show that it can be sublimed. In a check against measurements, rev-vdW-DF2 met our marks for enthalpies and temperatures, but missed our mark for changes between like compounds. They're mostly halides, carbonyls, cyclopentadienyls and β-diketonates, with no amide or alkoxide. Some vibrations, single points and gases' shapes were redone after its first scores. On 69 measured crystals the enthalpy's mean error was 13% in rev-vdW-DF2, 13% in r²SCAN-D4, 19% in r²SCAN+rVV10 and 11% in PBE0-D4, with biases of +8%, +3%, +17% and +3%. Part of that is the measurements', as two of one compound differ by 13% on average, in the 39 that have several. In rev-vdW-DF2 the change between 92 like pairs was off by 14 kJ/mol (81% of its mean size), with the right sign in 40 of the 53 changes of 10 kJ/mol or more. On 29, the kelvins at which a measured pressure is reached were off by 8%, 12%, 8% and 12%, in that order of methods, and the pressures by a mean 1.0, 1.6, 1.0 and 1.7 powers of ten. For the 16 metal-organics, hypothetical packings included, log10 of the calculated pressure over the measured one averaged +1.2, +1.9, +0.1 and +2.4, and 9 M(acac)3's entropies of sublimation were 12 to 20% too high, which r²SCAN+rVV10's high enthalpies offset. Hypothetical packings were off by 24% in 25 enthalpies and 15% in 6 temperatures, in rev-vdW-DF2. The worst temperature, ZrBr4's, was off by -44%."], "members": [{"member": "Al(C8H11N2)2(Me) in P2_1/c, COD 4000903", "rev-vdW-DF2": 135.7, "r²SCAN-D4": 127.2, "r²SCAN+rVV10": 141.0, "PBE0-D4": 123.6}, {"member": "Ga(C8H11N2)2(Me) in P2_1/c, hypothetical, packed as its analogue in COD 4000903", "rev-vdW-DF2": 132.6, "r²SCAN-D4": 127.1, "r²SCAN+rVV10": 139.1, "PBE0-D4": 125.6}], "agreement": {"margin": 2.0, "all methods": {"on_each_member's_sign": {"agree": 2, "disagree": 0}, "on_each_pair's_order": {"agree": 0, "disagree": 0, "too_close_to_tell": 1}}, "r²SCAN-D4 against rev-vdW-DF2": {"on_each_member's_sign": {"agree": 2, "disagree": 0}, "on_each_pair's_order": {"agree": 0, "disagree": 0, "too_close_to_tell": 1}, "mean_difference": -7.0, "mean_absolute_difference_as_percent_of_the_mean_size": 5.2, "mean_absolute_difference_in_changes_between_members_as_percent_of_their_mean_size": 96.8}, "r²SCAN+rVV10 against rev-vdW-DF2": {"on_each_member's_sign": {"agree": 2, "disagree": 0}, "on_each_pair's_order": {"agree": 0, "disagree": 0, "too_close_to_tell": 1}, "mean_difference": 5.9, "mean_absolute_difference_as_percent_of_the_mean_size": 4.4, "mean_absolute_difference_in_changes_between_members_as_percent_of_their_mean_size": 38.7}, "PBE0-D4 against rev-vdW-DF2": {"on_each_member's_sign": {"agree": 2, "disagree": 0}, "on_each_pair's_order": {"agree": 0, "disagree": 0, "too_close_to_tell": 1}, "mean_difference": -9.55, "mean_absolute_difference_as_percent_of_the_mean_size": 7.1, "mean_absolute_difference_in_changes_between_members_as_percent_of_their_mean_size": 164.5}}}]}